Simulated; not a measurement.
{"formula": "AuSe2Br6", "space_group": "P-1", "property": "band gap", "method": {"name": "HSE06, without phonons or spin–orbit coupling, but for the values that name the coupling", "program": "dft"}, "notes": ["Whether the gap is direct is judged in the zone of the magnetic cell, which is twice as large as the crystal's primitive cell and folds its bands.", "That is with the moments along c, and is only an estimate, since a magnet's band edges may be other states in the two methods.", "The remaining notes are on the crystal's structure and ground state.", "r²SCAN+rVV10 can choose the wrong magnetic order, or give one to a crystal that really has none."], "values": {"band_gap_eV": 0.83, "gap_type": "indirect", "least_direct_gap_eV": 1.02, "band_gap_with_spin_orbit_eV": 0.83, "sizes_of_the_largest_moments_within_atomic_spheres_μB": {"Au": 0.29}}, "structure": {"cell": {"a": 4.247, "b": 7.681, "c": 8.828, "alpha": 103.23, "beta": 99.43, "gamma": 90.74}, "sites": [["Au", "1a", 0, 0, 0], ["Se", "2i", 0.3501, 0.2296, 0.2269], ["Br", "2i", 0.0964, 0.4946, 0.2089], ["Br", "2i", 0.2554, 0.196, 0.4719], ["Br", "2i", 0.3099, 0.15, 0.837]], "relaxed_in": "r²SCAN+rVV10", "starting_structure": "a calculated one, made by putting other elements into a structure from the Materials Project or the Crystallography Open Database and relaxing it with the learned potential PET-OMat"}, "ground_state": {"method": "r²SCAN+rVV10", "program": "dft", "energy_above_hull_meV_per_atom": 42, "band_gap_eV": 0.17, "band_gap_with_spin_orbit_eV": 0.17, "magnetic_order": "antiferromagnetic"}, "notes_on_the_results": {"notes": ["Spin–orbit coupling doesn't change the gap in r²SCAN+rVV10 on this structure, and so is taken not to change HSE06's.", "The coupling changes the ground state's gap by at most a third, and on average narrows its direct gaps by under a third of the least one, so the bands are taken not to be inverted by it."]}, "run_times": {"this_property": ["HSE06 single point with band energies, 2 runs (18 atoms, 18 k-points, spin-polarised): 60 s (bands at 7 k-points) and 77 s (bands at 12 k-points) on 32 vCPUs (Intel Xeon)."]}}